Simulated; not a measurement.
{"formula": "ZrCu2P2", "space_group": "P-3m1", "property": "relaxed structure and formation energy", "method": {"name": "r²SCAN", "program": "our DFT code", "known_error": "On compounds other than oxides and halides in our tests, it missed measured formation enthalpies by 0.06 eV per atom and volumes by 1.6% on average. Its competing phases and elements may have used any of our builds. Put on one zero, their energies agreed within 0.13 meV per atom in nine of ten, but about one magnetic run in fifty ended in another state."}, "notes": ["A learned potential took the relaxation's first steps, and DFT finished it. No distortion of lower symmetry was looked for, except any that an order of spins or orbitals brings, so the crystal may be unstable against one.", "The hull is built from a list of measured and predicted phases of these elements, in the same method. Most of those were relaxed by a learned potential and then loosely by DFT, which in a few left the potential's cell as it was.", "In our tests the cohesive energies of 22 transition metals missed by 0.4 eV per atom on average, and a compound carries its elements' errors in proportion.", "The states at the Fermi level are averaged over about 0.1 eV.", "The formation energy is relative to ω-Zr (lower in r²SCAN than its usual form), fcc Cu and black P (measured enthalpies usually start from red P or else from white P, which lies higher).", "Our list of phases has no other structure of this formula, so none was compared."], "structure": {"cell": {"a": 3.799, "c": 6.161}, "sites": [["Zr", "1a", 0, 0, 0], ["Cu", "2d", "1/3", "2/3", 0.3614], ["P", "2d", "1/3", "2/3", 0.748]], "relaxed_in": "r²SCAN", "before_relaxation": {"source": "a calculated one from the Materials Project", "space_group": "P-3m1", "cell": {"a": 3.797, "c": 6.153}, "sites": [["Zr", "1a", 0, 0, 0], ["Cu", "2d", "1/3", "2/3", 0.3611], ["P", "2d", "1/3", "2/3", 0.7478]]}}, "values": {"formation_energy_eV_per_atom": -0.775, "energy_above_hull_meV_per_atom": 0, "cohesive_energy_eV_per_atom": 4.83, "band_gap_eV": 0.0, "states_at_fermi_level_per_eV_per_atom": 0.11, "unenhanced_sommerfeld_coefficient_mJ_per_K2_per_mol_of_atoms": 0.27, "density_g_per_cm3": 6.04, "volume_Å3_per_atom": 15.4, "magnetic_order": "none", "dimensions_of_bonding": 3, "is_polar": false, "nearest_neighbours_Å": {"Cu–P": 2.29, "Zr–P": 2.69}, "neighbours": {"Zr": "6 P at 2.69 Å, 6 Cu at 3.13 Å and 6 Zr at 3.80 Å [ZrP₆ octahedron]", "Cu": "4 P (3 at 2.29 and 1 at 2.38 Å), 3 Cu at 2.78 Å and 3 Zr at 3.13 Å [CuP₄ tetrahedron]", "P": "4 Cu (3 at 2.29 and 1 at 2.38 Å) and 3 Zr at 2.69 Å"}, "lowest_mixture_of_other_formulas": [{"formula": "Cu2P", "space_group": "Fm-3m", "share_of_atoms": 0.6, "formation_energy_eV_per_atom": -0.123, "structure_is_from": "Alexandria"}, {"formula": "ZrP", "space_group": "P6_3/mmc", "share_of_atoms": 0.4, "formation_energy_eV_per_atom": -1.557, "structure_is_from": "the Materials Project"}], "energy_above_that_mixture_meV_per_atom": -79}, "repeats": [{"of": "relaxation and ground state", "report": ["VASP relaxed ZrCu₂P₂ again in r²SCAN, from our DFT code's structure but with its own starting spins, with VASP's own PAW files and energies of the elements. Our DFT code's values are in brackets.", "It has space group P-3m1, with a = 3.798 Å (3.799 Å), c = 6.159 Å (6.161 Å), and no atom shifted by more than 0.003 Å within the cell.", "Formation energy: −0.779 eV per atom (−0.775).", "Volume: 15.39 Å³ per atom (15.40).", "Gap: 0.00 eV (0.00)."], "run_times": {"this_calculation": ["The learned potential PET-OMat, finite-difference Hessian to precondition DFT's relaxation (5 atoms): 18 s on 4 vCPUs (Intel Xeon)."]}}], "notes_on_the_results": {"notes": ["Through its 6 P, Zr shares edges with 6 Zr and 6 Cu, and corners with 12 Cu. Through its 4 P, Cu shares edges with 3 Zr and 3 Cu, and corners with 6 Zr and 6 Cu (Cu–P–Cu 112°).", "The relaxed crystal is itself among the listed phases, one from the Materials Project, and the Materials Project or the COD lists a sample in its space group.", "No lower state came from starting with parallel spins.", "Its electrons could fill whole bands, but these overlap the next by at least 0.77 eV."]}, "run_times": {"relaxation_and_ground_state": ["Our DFT code, r²SCAN single point, 5 runs (5 atoms): from 3 s (450 k-points, light settings) to 8 s (1,352 k-points) on 4 vCPUs (AMD EPYC), summing to 27 s.", "Our DFT code, r²SCAN relaxation (5 atoms, 576 k-points, 5 steps): 14 s on 4 vCPUs (AMD EPYC).", "Our DFT code, r²SCAN single point with band energies, 3 runs (5 atoms, 756 k-points): from 6 s (bands at 62 k-points) to 17 s (bands at 349 k-points) on 4 vCPUs (AMD EPYC), summing to 31 s.", "Our DFT code, r²SCAN single point with band energies (5 atoms, 756 k-points, bands at 1,189 k-points): 8 s on 16 vCPUs (AMD EPYC).", "Together these used 6.9 vCPU-minutes."]}}